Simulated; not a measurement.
{"formula": "LiMn2Fe2(PO4)4", "space_group": "Pm", "property": "orbital make-up of the electronic states", "method": {"name": "r²SCAN+U (U = 1.7 eV on Mn and 2.5 eV on Fe), with Löwdin's projections of the states", "program": "our DFT code", "known_error": "In our tests on eleven compounds of Cr to Ni, VASP's U, which acts on other orbitals than our DFT code's, gave the d states 1 to 9 points more of the valence edge, in one made the lowest empty state another band's, and moved the d states' centre up by up to 0.4 eV and the anion's p down by up to 0.6 in the five where those were compared, while another choice of orbitals often changes a share by 10 to 60% of itself."}, "notes": ["Our DFT code projects the states on free atoms' orbitals, made orthogonal by Löwdin's method, and our own script averages over energy, so counts and shares are approximate.", "A shell's centre is the mean energy of the middle 80% of its filled states, over all its element's atoms, and its marks are the means around their 10% and 90% points. Its count includes its share of the bonds, so a formally empty shell has one too.", "What a shell has below the lowest energy that is counted, as in the 2s bands of N, O and F, is left out, so its count can be short.", "Energies are from the valence-band top, and states are counted down to −12 eV. A shell may have gaps between its marks, so its centre is a mean and needn't be a level. Weight in a distant band can pull a mark far out, and the centre too.", "The U lowers the filled states of the shell that it acts on and raises the empty ones, so these figures depend on its size.", "The shares of the highest filled and the lowest empty state are means over any states that are degenerate with them. Those within 0.3 eV can differ, since a flatter band nearby can outweigh that state.", "The rest of the states lies in shells that aren't named, such as most elements' outer s, or in no orbital, as between the atoms. Most metals' empty p shells aren't projected on, so their neighbours' counts and shares take in part of that weight.", "The remaining notes are on the crystal's structure and ground state.", "In our tests on oxides, the gap in r²SCAN with a U missed measured ones by 0.5 eV on average, and was about as often too wide as too narrow.", "r²SCAN+U can choose the wrong magnetic order, or give one to a crystal that really has none."], "caution": "The crystal's structure or ground state is in some doubt; see the notes after the results.", "structure": {"cell": {"a": 4.878, "b": 5.857, "c": 9.966, "beta": 89.74}, "sites": [["Li", "1a", -0.007, 0, 0.0025], ["Mn", "1a", 0.3946, 0, 0.1823], ["Mn", "1b", 0.8379, 0.5, 0.2392], ["Fe", "1a", 0.9656, 0, 0.6678], ["Fe", "1b", 0.4624, 0.5, 0.7185], ["P", "1a", 0.5198, 0, 0.8459], ["P", "1a", 0.8447, 0, 0.3617], ["P", "1b", 0.015, 0.5, 0.5416], ["P", "1b", 0.3041, 0.5, 0.0453], ["O", "1a", 0.149, 0, 0.3472], ["O", "1a", 0.2075, 0, 0.831], ["O", "1a", 0.6036, 0, 0.9916], ["O", "1a", 0.7586, 0, 0.5096], ["O", "1b", 0.0775, 0.5, 0.3915], ["O", "1b", 0.2907, 0.5, 0.8916], ["O", "1b", 0.6079, 0.5, 0.0869], ["O", "1b", 0.7087, 0.5, 0.5658], ["O", "2c", 0.1612, 0.2973, 0.6162], ["O", "2c", 0.153, 0.2882, 0.1026], ["O", "2c", 0.6594, 0.2028, 0.7694], ["O", "2c", 0.7009, 0.2029, 0.2886]], "relaxed_in": "r²SCAN+U (U = 1.7 eV on Mn and 2.5 eV on Fe)", "starting_structure": "a calculated one from the Materials Project"}, "values": {"filled_shells": {"Mn 3d": {"electrons_per_atom": 5.0, "centre_eV": -3.32, "lower_mark_eV": -6.5, "upper_mark_eV": -0.8}, "Fe 3d": {"electrons_per_atom": 5.6, "centre_eV": -7.46, "lower_mark_eV": -9.2, "upper_mark_eV": -3.6}, "P 3p": {"electrons_per_atom": 1.0, "centre_eV": -6.7, "lower_mark_eV": -8.4, "upper_mark_eV": -4.0}, "O 2p": {"electrons_per_atom": 5.1, "centre_eV": -4.56, "lower_mark_eV": -8.1, "upper_mark_eV": -2.1}}, "shares_within_0.3_eV_of_the_valence_band_top_percent": {"Mn 3d": 57, "O 2p": 35, "Fe 3d": 2, "P 3p": 1, "the rest": 5}, "shares_within_0.3_eV_of_the_conduction_band_bottom_percent": {"Mn 3d": 57, "O 2p": 30, "Fe 3d": 3, "P 3p": 2, "the rest": 9}, "shares_of_the_highest_filled_state_percent": {"Mn 3d": 57, "O 2p": 35, "Fe 3d": 2, "P 3p": 1, "the rest": 5}, "shares_of_the_lowest_empty_state_percent": {"Mn 3d": 59, "O 2p": 27, "Fe 3d": 2, "P 3p": 2, "the rest": 10}}, "ground_state": {"method": "r²SCAN+U", "program": "our DFT code", "energy_above_hull_meV_per_atom": 26, "magnetic_order": "antiferromagnetic", "kind_of_order_is_decided_in_this_method": false}, "notes_on_the_results": {"notes": ["The remaining notes are on the crystal's structure and ground state.", "The magnetic order is undecided, since the lowest states are too close to rank with confidence.", "The electrons with a U may settle in several states, and this is the lowest that a search found in this cell."]}, "run_times": {"this_property": ["Our DFT code, r²SCAN+U single point with density of states (50 atoms, 90 k-points, 360-point k-mesh for the density of states, spin-polarised): 12 min on 16 vCPUs (Intel Xeon)."]}}